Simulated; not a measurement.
{"formula": "TlMg2In2Cl7", "space_group": "C2/m", "property": "electric field gradients and quadrupole couplings", "method": {"name": "r²SCAN+rVV10", "program": "dft", "known_error": "In our tests on 74 crystals, 83 quadrupole couplings of various elements lay typically 10% from the measured ones, and within 25% four times in five, though small ones can be far off."}, "notes": ["The gradients are for atoms at rest. Vzz is the tensor's principal value of largest size. A coupling is the size of eQVzz/h, for the isotope's tabulated quadrupole moment Q (Stone, IAEA, INDC(NDS)-0833, 2021). A site's number counts its element's sites in the structure's order.", "Spin–orbit coupling is left out, which can move the gradients at and beside Tl and In. In our tests it moved some heavy elements' by next to nothing, and Bi's in Bi₂Se₃ by over half.", "We haven't compared a gradient at Tl with measurement, so the known error doesn't cover it.", "The remaining notes are on the crystal's structure and ground state.", "Without spin–orbit coupling, the gap in r²SCAN+rVV10 of a halide of Tl or Pb is typically about 10% too narrow.", "With spin–orbit coupling a gap in r²SCAN+rVV10 is usually too narrow, so it needn't be nearer the real one than the gap without."], "caution": "Some of these results are doubtful; see the notes after them.", "structure": {"cell": {"a": 6.991, "b": 6.967, "c": 12.993, "beta": 100.86}, "sites": [["Tl", "2a", 0, 0, 0], ["Mg", "4i", 0.4289, 0, 0.8037], ["In", "4i", 0.182, 0, 0.3716], ["Cl", "2b", 0, 0.5, 0], ["Cl", "4i", 0.3783, 0, 0.6118], ["Cl", "8j", 0.1855, 0.2519, 0.809]], "relaxed_in": "r²SCAN+rVV10", "starting_structure": "a calculated one from the Alexandria database"}, "values": {"sites": {"Tl": {"Vzz_1e21_V_per_m2": 0.88, "asymmetry": 0.31}, "Mg": {"Vzz_1e21_V_per_m2": -0.31, "asymmetry": 0.02, "isotope": "25Mg", "quadrupole_coupling_size_MHz": 1.5, "highest_NQR_line_MHz": 0.451}, "In": {"Vzz_1e21_V_per_m2": -2.73, "asymmetry": 0.87, "isotope": "115In", "quadrupole_coupling_size_MHz": 50.9, "highest_NQR_line_MHz": 7.95}, "Cl1": {"Vzz_1e21_V_per_m2": 6.94, "asymmetry": 0.01, "Vzz_axis": "towards a neighbouring Mg", "isotope": "35Cl", "quadrupole_coupling_size_MHz": 13.7, "highest_NQR_line_MHz": 6.85}, "Cl2": {"Vzz_1e21_V_per_m2": 3.26, "asymmetry": 0.53, "Vzz_axis": "towards a neighbouring Mg", "isotope": "35Cl", "quadrupole_coupling_size_MHz": 6.45, "highest_NQR_line_MHz": 3.37}, "Cl3": {"Vzz_1e21_V_per_m2": 6.29, "asymmetry": 0.39, "Vzz_axis": "towards a neighbouring Mg", "isotope": "35Cl", "quadrupole_coupling_size_MHz": 12.4, "highest_NQR_line_MHz": 6.37}}}, "ground_state": {"method": "r²SCAN+rVV10", "program": "dft", "energy_above_hull_meV_per_atom": 29, "magnetic_order": "none"}, "notes_on_the_results": {"notes": ["By Löwdin's projections, Cl1's p orbital along the axis of Vzz holds 1.87 electrons, and the two across it 1.90 each on average; Cl2's p orbital along the axis of Vzz holds 1.84 electrons, and the two across it 1.87 each on average; Cl3's p orbital along the axis of Vzz holds 1.87 electrons, and the two across it 1.89 each on average. These counts move charge from anions to cations, so they compare only between sites with like neighbours, and to about 0.03 electron. In our tests an imbalance of under 0.2 electron followed the gradient poorly.", "Where the asymmetry is near 1, Vzz's sign and axis say little."]}, "run_times": {"this_property": ["r²SCAN+rVV10 single point with electric field gradients (12 atoms, 147 k-points): 5 s on 16 vCPUs (AMD EPYC).", "r²SCAN+rVV10 single point (12 atoms, 147 k-points): 9 s on 16 vCPUs (Intel Xeon).", "Together these used 3.7 vCPU-minutes."]}}